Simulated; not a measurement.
{"formula": "Ca3Au8Si3", "space_group": "C2/m", "property": "Bader charges", "method": {"name": "r²SCAN, with Bader's analysis of the density", "program": "our DFT code", "known_error": "In our tests on over 100 crystals, our DFT code's and VASP's mean charges of an element differed by 0.01 e in the median, and by about 0.3 e at most, in perchlorates, where our DFT code's match a calculation with all the electrons."}, "notes": ["Sites are numbered by element in the order of the structure's list, and are given only where an element's atoms differ by 0.05 e or more.", "A Bader charge is not an oxidation state: in a salt it's usually smaller, and in an alloy it also counts how the atoms share the space.", "Our own script averages the atoms' charges, and gives any maximum of the density on a bond between two like atoms of a non-metal or metalloid to those atoms.", "Electrons between the atoms, as in an electride, count as an atom's unless the density has a maximum there.", "The values leave out spin–orbit coupling."], "values": {"mean_charges_e": {"Ca": 1.46, "Au": -0.78, "Si": 0.64}, "charges_of_unlike_sites_e": {"Au1": -0.74, "Au2": -0.94, "Au3": -0.92, "Au4": -0.54, "Si1": 0.69, "Si2": 0.61}, "mean_basin_volumes_Å3": {"Ca": 13.1, "Au": 23.9, "Si": 14.1}}, "structure": {"cell": {"a": 16.063, "b": 4.515, "c": 8.829, "beta": 121.73}, "sites": [["Ca", "2a", 0, 0, 0], ["Ca", "4i", 0.2881, 0, 0.2669], ["Au", "4i", 0.1229, 0, 0.827], ["Au", "4i", 0.1477, 0, 0.4326], ["Au", "4i", 0.3519, 0, 0.9663], ["Au", "4i", 0.486, 0, 0.6547], ["Si", "2c", 0, 0, 0.5], ["Si", "4i", 0.3348, 0, 0.6793]], "relaxed_in": "r²SCAN", "starting_structure": "a calculated one from the Alexandria database"}, "ground_state": {"method": "r²SCAN", "program": "our DFT code", "energy_above_hull_meV_per_atom": 44, "magnetic_order": "none"}, "run_times": {"this_property": ["Our DFT code, r²SCAN single point with Bader charges (14 atoms, 324 k-points): 19 s on 16 vCPUs (AMD EPYC)."]}}